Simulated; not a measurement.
{"formula": "La3Ag2Ga", "space_group": "P4/mmm", "property": "relaxed structure and formation energy", "method": {"name": "r²SCAN", "program": "dft", "known_error": "On alloys and other crystals with few anions or none in our tests, it missed measured formation enthalpies by 0.05 eV per atom and volumes by 1.5% on average. Its competing phases and elements may have used any of our builds. Put on one zero, their energies agreed within 0.13 meV per atom in nine of ten, but about one magnetic run in fifty ended in another state."}, "notes": ["A learned potential took the relaxation's first steps, and DFT finished it. No distortion of lower symmetry was looked for, except any that an order of spins or orbitals brings, so the crystal may be unstable against one.", "The hull is built from a list of measured and predicted phases of these elements, in the same method. Most of those were relaxed by a learned potential and then loosely by DFT, which in a few left the potential's cell as it was.", "In our tests the cohesive energies of 22 transition metals missed by 0.4 eV per atom on average, and a compound carries its elements' errors in proportion.", "The states at the Fermi level are averaged over about 0.1 eV.", "A label such as La1 counts that element's sites, in the structure's order.", "The formation energy is relative to double hcp La, fcc Ag and α-Ga.", "Our list of phases has no other structure of this formula, so none was compared."], "caution": "Some of these results are doubtful; see the notes after them.", "structure": {"cell": {"a": 3.793, "c": 11.445}, "sites": [["La", "1a", 0, 0, 0], ["La", "2g", 0, 0, 0.3391], ["Ag", "2h", 0.5, 0.5, 0.1659], ["Ga", "1d", 0.5, 0.5, 0.5]], "relaxed_in": "r²SCAN", "before_relaxation": {"source": "a calculated one from the Alexandria database", "space_group": "P4/mmm", "cell": {"a": 3.814, "c": 11.378}, "sites": [["La", "1a", 0, 0, 0], ["La", "2g", 0, 0, 0.3413], ["Ag", "2h", 0.5, 0.5, 0.1692], ["Ga", "1d", 0.5, 0.5, 0.5]]}}, "values": {"formation_energy_eV_per_atom": -0.389, "energy_above_hull_meV_per_atom": 20, "cohesive_energy_eV_per_atom": 3.78, "band_gap_eV": 0.0, "states_at_fermi_level_per_eV_per_atom": 0.8, "unenhanced_sommerfeld_coefficient_mJ_per_K2_per_mol_of_atoms": 1.88, "density_g_per_cm3": 7.08, "volume_Å3_per_atom": 27.44, "magnetic_order": "ferromagnetic", "kind_of_order_is_decided_in_this_method": false, "net_moment_μB_per_formula_unit": 0.37, "dimensions_of_bonding": 3, "is_polar": false, "nearest_neighbours_Å": {"La–Ga": 3.25, "La–Ag": 3.29}, "neighbours": {"La1": "8 Ag at 3.29 Å and 6 La (4 at 3.79 and 2 at 3.88 Å)", "La2": "4 Ga at 3.25 Å, 4 Ag at 3.34 Å and 6 La (1 at 3.68, 4 at 3.79 and 1 at 3.88 Å)", "Ag": "8 La (4 at 3.29 and 4 at 3.34 Å) and 5 Ag (4 at 3.79 and 1 at 3.80 Å)", "Ga": "8 La at 3.25 Å [cube]"}, "shortest_distances_of_other_pairs_Å": {"Ga–Ga": 3.79, "Ag–Ga": 3.82}, "lowest_mixture_of_other_formulas": [{"formula": "LaAg", "space_group": "Pnma", "share_of_atoms": 0.667, "formation_energy_eV_per_atom": -0.268, "structure_is_by_analogy": true}, {"formula": "LaGa", "space_group": "Cmcm", "share_of_atoms": 0.333, "formation_energy_eV_per_atom": -0.69, "structure_is_from": "the Materials Project"}], "energy_above_that_mixture_meV_per_atom": 20}, "notes_on_the_results": {"notes": ["The relaxed crystal is itself among the listed phases, one from Alexandria.", "The magnetic order is undecided, since the lowest states are too close to rank with confidence. DFT often gives a metal weak moments that the real one lacks, so this one's may not be real."]}, "run_times": {"relaxation_and_ground_state": ["The learned potential PET-MAD, first guess at the structure, which DFT may not use (6 atoms): 15 s on 4 vCPUs (AMD EPYC).", "r²SCAN single point, 9 runs: from 8 s (6 atoms, 256 k-points, light settings) to 50 s (12 atoms, 128 k-points, spin-polarised, light settings) on 4 vCPUs (AMD EPYC), summing to 3.7 min.", "r²SCAN single point (12 atoms, 128 k-points, spin-polarised, light settings): 26 s on 16 vCPUs (AMD EPYC).", "r²SCAN relaxation, 3 runs (6 atoms, 4 steps): from 8 s (486 k-points) to 15 s (256 k-points, spin-polarised) on 16 vCPUs (AMD EPYC), summing to 37 s.", "r²SCAN single point with band energies (6 atoms, 486 k-points, bands at 126 k-points, spin-polarised): 17 s on 16 vCPUs (AMD EPYC).", "Together these used 37 vCPU-minutes."]}}